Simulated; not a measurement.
{"title": "HF breaking the Si–Si back bond of (*Si)₂Si(OH)₂, on Si(100)-(2×1), with one H on each dimer atom (after 1 H₂O)", "sort": "cleavage of a back bond", "process": "chemical etching, by neutral molecules or atoms in a vacuum, with no ions, light or solvent", "equation": "(*Si)₂Si(OH)₂ + HF(g) → (*Si)SiF(OH)₂ + *SiH", "notation": "A star marks an atom that is bound to the rest of the solid, a dot a dangling bond, and (g) one molecule or atom in the gas.", "surface": "Si(100)-(2×1), with one H on each dimer atom. On the reacting Si atom, OH took the place of H. The surface had already been through (*Si)₂(*SiH)Si(OH) + H₂O(g) → (*Si)₂Si(OH)₂ + *SiH₂. Each earlier step gave the lowest such product that a search found, whatever its barrier.", "molecules": ["HF, hydrogen fluoride"], "series": [{"series": "A molecule breaks one of a surface atom's bonds (the proton's relay: none; the surface: Si(100)-(2×1), with one H on each dimer atom; the site: 1; the bond: to *Si (a back bond); the atom's end groups: (OH)₂; the atom's bonds to the solid: 2; the earlier steps: 1 × H₂O)", "what_changes": "the etchant", "here": "HF"}, {"series": "A molecule breaks one of a surface atom's bonds (the etchant: HF; the proton's relay: none; the atom's end groups: (OH)₂; the atom's bonds to the solid: 2; the earlier steps: 1 × H₂O; the kind of bond: one to the solid)", "what_changes": "the surface and its site, and where an atom has unlike bonds the one that breaks", "here": "Si(100)-(2×1), with one H on each dimer atom; site 1; (*Si)₂Si(OH)₂; bond to *Si (a back bond)"}, {"series": "A molecule breaks one of a surface atom's bonds (the etchant: HF; the proton's relay: none; the surface: Si(100)-(2×1), with one H on each dimer atom; the site: 1; the atom's end groups at first: (OH); the kind of bond: one to the solid; the earlier steps' gas: H₂O)", "what_changes": "the number of earlier steps on that atom, and where an atom has unlike bonds the one that breaks", "here": "1, (*Si)₂Si(OH)₂, bond to *Si (a back bond)"}], "method": {"slab": "The slab was cut from the bulk crystal, with 7 atomic layers and an H-capped back. The lowest 2 layers and their H are held. For this record DFT relaxed all but the 32 held atoms of the slab's 84 (Si₅₆H₂₆O₂), in a periodic cell of 10.87 by 10.87 Å at 90° (1.18 nm²) that is 25 Å high.", "dft": "Plane-wave PAW DFT, with a cutoff of 570 eV (around which the plane waves fade out), a 2×2 mesh of k-points shifted from Γ by 0.5 and 0.5 of a step, Gaussian smearing of 0.01 eV and a dipole correction. Each gas is one molecule in a box, at the same cutoff. Structures were converged on r²SCAN+rVV10's own forces, to 0.03 eV/Å unless a doubt says otherwise, by our optimiser, in which a learned potential only chooses the next point. Each energy is then a single point with a search for lower electronic states, magnetic ones included. The values in HSE06-D3(BJ), rev-vdW-DF2, RPBE and ωB97M-V are such single points on r²SCAN+rVV10's structures, and not those methods' own minima or saddles. RPBE has no dispersion term, so can put a state that dispersion binds, as it does a large adsorbed molecule, far too high.", "search": "Paths were searched with the potential PET-MAD (PET-MAD-S 1.6, learned from r²SCAN without spin), with D3(BJ) added. From 2 choices of reacting atoms it relaxed 112 poses with the bonds half made, tried to climb from 16 of them to saddles, and drove the bonds from 10 other starts, and found 26 paths, repeats included. 4 of the lowest paths were then tried in DFT. The record gives one that runs downhill from the gas if there is one, and otherwise the lowest, preferring those without side reactions. Each saddle has a negative curvature in DFT, and was followed down on both sides. A lower path, or another reaction altogether, may exist. Any barrier between the gas and the path's start wasn't searched for in DFT. Beside those counts, a second search from 40 new starts, with another learned potential, offered DFT two further paths. The lowest product was also sought by a second search, from new starts.", "clusters": "A value “on a cluster” is the slab's in ωB97M-V, plus the named method's less ωB97M-V's on H15FO2Si6, which is cut from each structure around the reacting atoms, with H on its 11 cut bonds. A gas is its own cluster. Those runs are the DFT code's, all-electron and scalar-relativistic, with the functionals in x2c-TZVPPall with added diffuse functions, and with no counterpoise correction. CCSD(T) is on restricted Hartree–Fock orbitals, with a frozen core and frozen natural orbitals, in x2c-TZVPPall, and MP2 adds the step to x2c-QZVPPall with diffuse functions, without extrapolating. Whatever the cluster leaves out, such as most of a molecule's binding by dispersion, stays the hybrid's. As a test of the cut, the change from r²SCAN+rVV10 to ωB97M-V in the barrier differs by 0.05 eV between cluster and slab, or 3% of that value.", "zero_point_terms": "They are harmonic, from the vibrations of 13 atoms at and around the reacting bonds, with all the others held.", "warnings": "The optimiser's points go through the program's interface for dynamics, which can warn of a trajectory's energy whenever the search jumps to an unrelated structure. A real change of electronic state at a given structure shows against its single point, and is then listed as a doubt."}, "known_errors": ["Where 17 saddles from the same search were set against experiments, mostly for small molecules on silicon and metals, r²SCAN+rVV10's energy from the gas was off by 0.38 eV on average (70% of their mean size), and too low in 16. Against seven measured activation energies of eliminations from silanes, halodisilanes and germanes in the gas, r²SCAN+rVV10 with zero-point terms was off by 0.18 eV on average (8%), and missed our mark on the changes between like reactions (0.28 eV off, or about 100% of their mean size). On those molecules ωB97M-V (7%) and CCSD(T) (5%) met our marks. The highest step of one atom's removal didn't predict the measured activation energies of eight whole etches of Si and SiO₂, and missed our mark. Three of those, all by halogens or their atoms, had a stage for which no path to a stable product was found, and the other five were off by 0.8 eV on average (about 80%).", "In a random 44 steps with a whole barrier, a harder search from another seed moved that by a mean 0.04 eV (3%), and lowered no highest saddle by over 0.05 eV, but in two it found only a barrier 0.3 or 0.5 eV (5 or 48%) higher. Of eight with a partial or stray path, it lowered one by 1.05 eV (75% of those barriers' mean). Of 11 with no barrier, it gave a saddle in one. ", "Energies are electronic ones, extrapolated to no smearing, with no zero-point, thermal or entropy terms and no spin–orbit coupling. They hold for this slab and coverage, and the slab's size wasn't varied for this case.", "A surface that earlier steps prepared may not be in its lowest form. "], "doubts": ["This is the flat monohydride, whereas a wafer that was last cleaned in HF is rougher and richer in H."], "reacting_bonds": {"mechanism_searched": "The reacting Si atom gains F, and the Si atom from which it parts gains H.", "site_and_mechanism": "directly", "bonds_to_form": ["Si49–F85", "Si48–H86"], "bonds_to_break": ["F85–H86", "Si49–Si48"]}, "outcome": "One saddle was found on the path.", "values": [{"quantity": "barrier", "definition": "The energy of the saddle less that of the adsorbed complex. The path itself starts 0.13 eV above the latter, and no barrier between those two was calculated.", "eV": {"r²SCAN+rVV10": 1.47, "CCSD(T) on a cluster": 1.78, "HSE06-D3(BJ)": 1.65, "rev-vdW-DF2": 1.43, "RPBE": 1.48, "ωB97M-V": 1.65}, "agreement": "The slab's 4 methods with dispersion span 0.22 eV, or 15% of r²SCAN+rVV10's value.", "zero_point_term_to_add_eV": {"r²SCAN+rVV10": -0.13}}, {"quantity": "saddle's energy from the gas", "definition": "The energy of the saddle less that of the reactants apart. It's negative where the saddle lies below the gas's level.", "eV": {"r²SCAN+rVV10": 1.01, "CCSD(T) on a cluster": 1.39, "HSE06-D3(BJ)": 1.26, "rev-vdW-DF2": 1.03, "RPBE": 1.41, "ωB97M-V": 1.23}, "agreement": "The slab's 4 methods with dispersion agree on the sign, and span 0.25 eV, or 25% of r²SCAN+rVV10's value. RPBE, without dispersion, has the same sign as r²SCAN+rVV10.", "zero_point_term_to_add_eV": {"r²SCAN+rVV10": -0.04}}, {"quantity": "reverse barrier", "definition": "The energy of the saddle less that of the path's end.", "eV": {"r²SCAN+rVV10": 2.33, "CCSD(T) on a cluster": 2.68, "HSE06-D3(BJ)": 2.34, "rev-vdW-DF2": 2.17, "RPBE": 2.18, "ωB97M-V": 2.6}, "agreement": "The slab's 4 methods with dispersion span 0.43 eV, or 18% of r²SCAN+rVV10's value.", "zero_point_term_to_add_eV": {"r²SCAN+rVV10": -0.08}}, {"quantity": "adsorption energy", "definition": "The energy of the adsorbed complex less that of the reactants apart. It's negative where the gas binds, before it reacts. Only places near the reacting sites were searched.", "eV": {"r²SCAN+rVV10": -0.45, "CCSD(T) on a cluster": -0.39, "HSE06-D3(BJ)": -0.39, "rev-vdW-DF2": -0.4, "RPBE": -0.07, "ωB97M-V": -0.41}, "agreement": "The slab's 4 methods with dispersion agree on the sign, and span 0.06 eV, or 13% of r²SCAN+rVV10's value. RPBE, without dispersion, has the same sign as r²SCAN+rVV10.", "zero_point_term_to_add_eV": {"r²SCAN+rVV10": 0.09}}, {"quantity": "reaction energy", "definition": "The energy of the path's end less that of the reactants apart. It's negative where the step releases energy. The product is the minimum in which this path ends, and may not be the lowest.", "eV": {"r²SCAN+rVV10": -1.32, "CCSD(T) on a cluster": -1.29, "HSE06-D3(BJ)": -1.08, "rev-vdW-DF2": -1.14, "RPBE": -0.76, "ωB97M-V": -1.37}, "agreement": "The slab's 4 methods with dispersion agree on the sign, and span 0.29 eV, or 22% of r²SCAN+rVV10's value. RPBE, without dispersion, has the same sign as r²SCAN+rVV10.", "zero_point_term_to_add_eV": {"r²SCAN+rVV10": 0.03}}], "rate_constants": {"about": "log₁₀ of rates in s⁻¹ over one saddle at one site, by harmonic transition-state theory. Each takes its method's energies, and r²SCAN+rVV10's quantum vibrations of the atoms that the zero-point terms cover, with those under 50 cm⁻¹ raised to that. The spread is that of the methods with dispersion. It isn't the whole error, since tunnelling, other paths, anharmonic motion and the other atoms' entropy are left out. None is given where a barrier is too low for the theory, or from a molecule that the method binds by under 3kT. They haven't been checked against measurements, and aren't rates of growth or etching.", "tables": [{"of": "From the gas over the saddle. It's for a free site and an ideal gas at 1 Torr, and holds while adsorbed molecules mostly desorb again. None is given where they would mostly fill the site.", "rates": [{"celsius": 25, "log10_per_second": {"r²SCAN+rVV10": -13.5, "CCSD(T) on a cluster": -19.8, "HSE06-D3(BJ)": -17.6, "rev-vdW-DF2": -13.8, "RPBE": -20.2, "ωB97M-V": -17.2}, "spread_in_decades": 6.3}, {"celsius": 250, "log10_per_second": {"r²SCAN+rVV10": -6.7, "CCSD(T) on a cluster": -10.2, "HSE06-D3(BJ)": -9.0, "rev-vdW-DF2": -6.8, "RPBE": -10.5, "ωB97M-V": -8.8}, "spread_in_decades": 3.5}, {"celsius": 600, "log10_per_second": {"r²SCAN+rVV10": -2.9, "CCSD(T) on a cluster": -5.1, "HSE06-D3(BJ)": -4.3, "rev-vdW-DF2": -3.0, "RPBE": -5.2, "ωB97M-V": -4.2}, "spread_in_decades": 2.2}]}, {"of": "From the adsorbed complex over the saddle. The molecule can desorb instead, so this doesn't rank gases by how readily they react.", "rates": [{"celsius": 25, "log10_per_second": {"r²SCAN+rVV10": -10.3, "CCSD(T) on a cluster": -15.5, "HSE06-D3(BJ)": -13.4, "rev-vdW-DF2": -9.6, "RPBE": null, "ωB97M-V": -13.3}, "spread_in_decades": 5.9}, {"celsius": 250, "log10_per_second": {"r²SCAN+rVV10": -0.5, "CCSD(T) on a cluster": -3.5, "HSE06-D3(BJ)": -2.3, "rev-vdW-DF2": -0.2, "RPBE": null, "ωB97M-V": -2.3}, "spread_in_decades": 3.3}, {"celsius": 600, "log10_per_second": {"r²SCAN+rVV10": 4.7, "CCSD(T) on a cluster": 2.9, "HSE06-D3(BJ)": 3.6, "rev-vdW-DF2": 4.9, "RPBE": null, "ωB97M-V": 3.7}, "spread_in_decades": 2.0}]}, {"of": "Backwards from the path's end over the saddle.", "rates": [{"celsius": 25, "log10_per_second": {"r²SCAN+rVV10": -25.8, "CCSD(T) on a cluster": -31.5, "HSE06-D3(BJ)": -25.9, "rev-vdW-DF2": -23.0, "RPBE": -23.1, "ωB97M-V": -30.3}, "spread_in_decades": 8.5}, {"celsius": 250, "log10_per_second": {"r²SCAN+rVV10": -9.3, "CCSD(T) on a cluster": -12.6, "HSE06-D3(BJ)": -9.3, "rev-vdW-DF2": -7.7, "RPBE": -7.7, "ωB97M-V": -11.9}, "spread_in_decades": 4.9}, {"celsius": 600, "log10_per_second": {"r²SCAN+rVV10": -0.5, "CCSD(T) on a cluster": -2.4, "HSE06-D3(BJ)": -0.5, "rev-vdW-DF2": 0.5, "RPBE": 0.5, "ωB97M-V": -2.0}, "spread_in_decades": 2.9}]}]}, "notes": ["A separate search over sites and conformers found no product of this equation alone that lies more than 0.05 eV below this path's."], "states": {"about": "All of these are r²SCAN+rVV10's, unless a key names another method. An atom's number is its place in the cell, and a bonded neighbour is any atom within about 1.3 times the sum of the covalent radii, which at a saddle can be a mere contact. Energies count from the surface before the step, with any arriving gas far away. An imaginary wavenumber is from DFT's curvature along a direction that the optimiser's model gave, so its size is a lower limit. Stiff vibrations are the harmonic ones above 1300 cm⁻¹, of the atoms around the reacting bonds alone. Bader's charges are left out where their basins were doubtful, and on a slab with covalent bonds between like atoms, where their signs can mislead. Löwdin's are on another scale, and are too positive by the electrons that their orbitals miss, as their mean shows. A slab's gap and edges are those of the whole thin slab at its k-points, surface states and underside included, so they aren't the material's own. Those points omit Γ, so they can overstate even the slab's gap, and serve only to compare states. Where a molecule has no bound empty level, its LUMO is a state of its box. The dipole is the whole cell's, and is positive where its positive end is on top.", "in_order": [{"state": "the surface before the step", "is": "a minimum", "lengths_Å": {"Si49–Si48": 2.36}, "stiff_vibrations_per_cm": [2155, 3699, 3828], "bonded_neighbours_Å": {"Si48": "Si36 2.35, Si56 2.36, Si49 2.36, Si33 2.37", "Si49": "O82 1.64, O80 1.65, Si41 2.36, Si48 2.36"}, "loewdin_charges_e": {"Si48": -0.07, "Si49": 1.12, "mean of all atoms": 0.04}, "gap_eV": {"r²SCAN+rVV10": 1.68, "HSE06-D3(BJ)": 2.12}, "band_edges_from_the_vacuum_eV": {"r²SCAN+rVV10": {"highest_filled": -5.11, "lowest_empty": -3.44}, "HSE06-D3(BJ)": {"highest_filled": -5.37, "lowest_empty": -3.26}}, "dipole_e_Å": 0.09}, {"state": "the arriving gas", "is": "a molecule of HF", "lengths_Å": {"F85–H86": 0.92}, "stiff_vibrations_per_cm": [4095], "bonded_neighbours_Å": {"F85": "H86 0.92", "H86": "F85 0.92"}, "loewdin_charges_e": {"F85": -0.46, "H86": 0.53, "mean of all atoms": 0.04}, "homo_lumo_gap_eV": {"r²SCAN+rVV10": 9.73, "HSE06-D3(BJ)": 10.74}}, {"state": "the adsorbed complex", "is": "a minimum off the path, the lowest that was found with the gas whole, which may lie at another site", "energy_eV": -0.45, "lengths_Å": {"F85–H86": 0.95, "H86–O80": 1.59, "H86–Si49": 2.7}, "stiff_vibrations_per_cm": [2152, 3353, 3676, 3796], "bonded_neighbours_Å": {"Si49": "O82 1.64, O80 1.68, Si48 2.35, Si41 2.36", "O80": "H81 0.96, Si49 1.68", "F85": "H86 0.95", "H86": "F85 0.95"}, "loewdin_charges_e": {"Si49": 1.08, "O80": -0.72, "F85": -0.49, "H86": 0.46, "mean of all atoms": 0.04}, "gap_eV": {"r²SCAN+rVV10": 1.7, "HSE06-D3(BJ)": 2.14}, "dipole_e_Å": -0.03}, {"state": "the path's start", "is": "a minimum", "energy_eV": -0.33, "lengths_Å": {"Si49–F85": 3.18, "Si48–H86": 3.42, "F85–H86": 0.94, "Si49–Si48": 2.37}}, {"state": "the saddle", "is": "a saddle", "energy_eV": 1.01, "lengths_Å": {"Si49–F85": 2.01, "Si48–H86": 1.74, "F85–H86": 1.25, "Si49–Si48": 2.7}, "angles_deg": {"H86–F85–Si49": 65, "Si48–Si49–F85": 77, "F85–H86–Si48": 172, "Si49–Si48–H86": 44}, "imaginary_wavenumber_per_cm": 872, "stiff_vibrations_per_cm": [2175, 3811, 3815], "bonded_neighbours_Å": {"Si48": "H86 1.74, Si36 2.36, Si33 2.38, Si56 2.39, Si49 2.70", "Si49": "O80 1.64, O82 1.64, H86 1.87, F85 2.01, Si41 2.35, Si48 2.70", "F85": "H86 1.25, Si49 2.01", "H86": "F85 1.25, Si48 1.74, Si49 1.87"}, "loewdin_charges_e": {"Si48": -0.04, "Si49": 1.28, "F85": -0.49, "H86": 0.24, "mean of all atoms": 0.04}, "gap_eV": {"r²SCAN+rVV10": 1.64, "HSE06-D3(BJ)": 2.07}, "dipole_e_Å": 0.1}, {"state": "the path's end", "is": "a minimum", "energy_eV": -1.32, "lengths_Å": {"Si49–F85": 1.61, "Si48–H86": 1.49, "F85–H86": 2.38, "Si49–Si48": 3.74}, "stiff_vibrations_per_cm": [2162, 2167, 3753, 3818], "bonded_neighbours_Å": {"Si48": "H86 1.49, Si36 2.32, Si56 2.34, Si33 2.37", "Si49": "F85 1.61, O82 1.62, O80 1.63, Si41 2.35", "F85": "Si49 1.61", "H86": "Si48 1.49"}, "loewdin_charges_e": {"Si48": 0.16, "Si49": 1.54, "F85": -0.49, "H86": -0.1, "mean of all atoms": 0.04}, "gap_eV": {"r²SCAN+rVV10": 1.8, "HSE06-D3(BJ)": 2.24}, "dipole_e_Å": -0.11}]}, "structures": {"about": "Positions in Å of the reacting groups and the atoms that hold them, with the vacuum along +z. The minima and saddles are r²SCAN+rVV10's. The slab is periodic in its plane, so two bonded atoms may be printed a cell apart.", "the path's start": "Si33 -0.03 5.43 12.46; Si36 2.76 2.76 12.31; Si41 4.14 6.78 13.70; Si48 1.41 4.05 13.75; Si49 2.71 5.53 15.05; Si56 0.50 2.19 14.89; O80 1.70 6.64 15.75; O82 3.64 4.77 16.17; F85 1.08 4.36 17.52; H86 0.66 3.65 17.06", "the saddle": "Si33 -0.02 5.46 12.49; Si36 2.79 2.76 12.33; Si41 4.11 6.76 13.65; Si48 1.40 4.03 13.76; Si49 2.86 5.68 15.32; Si56 0.46 2.16 14.90; O80 2.01 7.00 15.81; O82 4.16 5.13 16.15; F85 1.77 4.64 16.65; H86 1.61 4.30 15.46", "the path's end": "Si33 0.01 5.45 12.48; Si36 2.74 2.68 12.21; Si41 4.13 6.87 13.82; Si48 1.41 3.93 13.65; Si49 2.89 6.61 15.80; Si56 0.52 2.21 14.94; O80 2.92 8.11 16.44; O82 3.52 5.60 16.91; F85 1.32 6.29 15.62; H86 2.49 4.59 14.44"}, "run_times": ["relaxations with the learned potential PET-MAD and D3(BJ), 2 runs (81 to 84 atoms): 64 to 135 s each on 8 vCPUs (AMD EPYC, Intel Xeon).", "r²SCAN+rVV10 relaxation, with the learned potential PET-MAD choosing the steps, 15 runs (81 to 86 atoms): 31 to 221 s each on 16 vCPUs (AMD EPYC, Intel Xeon).", "r²SCAN+rVV10 single point, with a search for lower electronic states, 18 runs (81 to 86 atoms): 46 to 160 s each on 16 vCPUs (AMD EPYC, AMD EPYC 9755, Intel Xeon).", "search for the lowest product with the learned potential PET-MAD and D3(BJ), 2 runs (84 to 86 atoms): 176 to 226 s each on 16 vCPUs (AMD EPYC, Intel Xeon).", "r²SCAN+rVV10 relaxation of a molecule in the DFT code, with the learned potential PET-MAD choosing the steps, 2 runs (2 to 3 atoms): 9 to 11 s each on 8 vCPUs (AMD EPYC).", "r²SCAN+rVV10 single point of a molecule in the DFT code, with a search for lower electronic states, 2 runs (2 to 3 atoms): 13 to 17 s each on 8 vCPUs (AMD EPYC).", "search for the step's paths with the learned potential PET-MAD and D3(BJ) (86 atoms): 1,533 s on 16 vCPUs (AMD EPYC).", "starts for a second search with the learned potential PET-MAD and D3(BJ) (86 atoms): 166 s on 8 vCPUs (Intel Xeon).", "searches for saddles and their ends with a learned potential, and not DFT (86 atoms): 41 s on one shared H100.", "single points on a second search's paths with the learned potential PET-MAD and D3(BJ) (86 atoms): 91 s on 4 vCPUs (Intel Xeon).", "r²SCAN+rVV10 search for saddles and their ends in the DFT code, with the learned potential PET-MAD choosing the steps (86 atoms): 538 s on 16 vCPUs (AMD EPYC).", "first guesses at the step's saddles with the learned potential PET-MAD and D3(BJ) (86 atoms): 281 s on 16 vCPUs (AMD EPYC).", "relaxations with a learned potential, and not DFT (86 atoms): 33 s on one shared H100.", "checks of the proposed structures with the learned potential PET-MAD and D3(BJ) (86 atoms): 28 s on 8 vCPUs (AMD EPYC).", "rev-vdW-DF2 single point of a molecule in the DFT code, with a search for lower electronic states (2 atoms): 9 s on 8 vCPUs (AMD EPYC).", "RPBE single point of a molecule in the DFT code, with a search for lower electronic states (2 atoms): 6 s on 8 vCPUs (AMD EPYC).", "HSE06-D3(BJ) single point of a molecule in the DFT code, with a search for lower electronic states (2 atoms): 12 s on 8 vCPUs (AMD EPYC).", "ωB97M-V single point of a molecule in the DFT code, with a search for lower electronic states (2 atoms): 30 s on 8 vCPUs (AMD EPYC).", "rev-vdW-DF2 single point, with a search for lower electronic states (84 atoms): 53 s on 16 vCPUs (AMD EPYC).", "RPBE single point, with a search for lower electronic states (84 atoms): 55 s on 16 vCPUs (Intel Xeon).", "HSE06-D3(BJ) single point, with a search for lower electronic states (84 atoms): 718 s on 16 vCPUs (AMD EPYC 9755).", "ωB97M-V single point, with a search for lower electronic states (84 atoms): 2,444 s on 16 vCPUs (Intel Xeon).", "rev-vdW-DF2 single points on 3 structures in the DFT code, with a search for lower electronic states (86 atoms): 122 s on 16 vCPUs (AMD EPYC).", "RPBE single points on 3 structures in the DFT code, with a search for lower electronic states (86 atoms): 145 s on 16 vCPUs (Intel Xeon).", "HSE06-D3(BJ) single points on 3 structures in the DFT code, with a search for lower electronic states (86 atoms): 1,864 s on 16 vCPUs (Intel Xeon).", "ωB97M-V single points on 3 structures in the DFT code, with a search for lower electronic states (86 atoms): 4,684 s on 16 vCPUs (AMD EPYC).", "r²SCAN+rVV10 force constants by finite differences in the DFT code, 4 runs (84 to 86 atoms): 551 to 1,280 s each on 16 vCPUs (AMD EPYC, AMD EPYC 9755, Intel Xeon).", "r²SCAN+rVV10 force constants by finite differences in the DFT code (2 atoms): 25 s on 8 vCPUs (AMD EPYC).", "single points of a molecule or a capped cluster in HSE06-D3(BJ), ωB97M-V, r²SCAN+rVV10, in a triple-zeta basis, in the DFT code, 5 runs (2 to 24 atoms): 3 to 100 s each on 8 vCPUs (AMD EPYC, Intel Xeon).", "CCSD(T) of a molecule or a capped cluster in a triple-zeta basis, with MP2 in a quadruple-zeta one, in the DFT code, 4 runs (22 to 24 atoms): 159 to 623 s each on 16 vCPUs (AMD EPYC, Intel Xeon).", "CCSD(T) of a molecule or a capped cluster in a triple-zeta basis, with MP2 in a quadruple-zeta one, in the DFT code (2 atoms): 4 s on 8 vCPUs (AMD EPYC)."]}